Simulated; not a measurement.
{"formula": "Rb4La3YS8", "space_group": "R-3m", "property": "phonon spectrum", "method": {"name": "harmonic phonons by finite displacements in r²SCAN+rVV10", "program": "The DFT code for the forces and phonopy 4.13 for the interpolation, with our own scripts for the force constants and sums", "known_error": "In our tests of r²SCAN on insulators without moments, the highest optical frequency at Γ, without any longitudinal shift, was typically 1.3% from the measured one (91 crystals) and the entropy at 298 K 1.2% (62), with nine in ten within about 6 and 4%, but one soft polar mode was 30% too low."}, "notes": ["The force constants are from frozen waves at 4 distinct wavevectors, on a superlattice that is at least 16 Å across.", "The LO–TO splitting is from Born charges and ε∞ found by perturbation theory with r²SCAN.", "The optical frequencies at Γ are without the shift of the longitudinal modes.", "The sums over the modes are given whether or not the crystal survives to each temperature, and leave out anharmonicity and thermal expansion.", "An instability between the calculated wavevectors could be missed, as could a weak one to a uniform strain.", "The Debye temperature is that of a Debye spectrum with the same mean frequency, and can lie far from the usual one, which rests on the sound waves.", "The dispersion's lines are in the reciprocal axes of the conventional cell, and run from Γ up to the wave that doubles the primitive cell. A point with * is interpolated, which is least sure for the lowest branches, and can make a real mode imaginary. At ζ = 0 the longitudinal modes have their shift for that direction.", "Wavevectors q are in the reciprocal axes of the conventional cell.", "The remaining notes are on the crystal's structure and ground state.", "The gap in r²SCAN+rVV10 is typically 20 to 30% too narrow, by our tests."], "values": {"has_imaginary_modes": false, "highest_frequency_cm-1": 292, "optical_frequencies_at_gamma_cm-1": [62, 62, 64, 64, 65, 70, 75, 75, 82, 83, 90, 90, 94, 94, 98, 98, 106, 122, 149, 155, 155, 172, 172, 182, 182, 185, 185, 192, 196, 197, 199, 199, 202, 202, 206, 210, 210, 219, 219, 221, 233, 251, 259, 264, 264], "highest_longitudinal_frequency_at_gamma_cm-1": 292, "frequencies_at_zone_boundary_cm-1": {"q = (0, 0, 3/2)": [43, 43, 60, 60, 66, 66, 68, 74, 80, 82, 82, 84, 89, 89, 90, 93, 93, 94, 94, 99, 105, 144, 150, 150, 171, 171, 182, 182, 185, 185, 191, 197, 200, 200, 203, 203, 206, 207, 214, 214, 220, 220, 222, 253, 262, 262, 262, 283], "q = (0, 1/2, 1)": [44, 47, 50, 51, 67, 68, 76, 79, 79, 80, 81, 82, 83, 85, 92, 93, 100, 102, 108, 117, 121, 126, 138, 146, 176, 177, 185, 186, 192, 192, 195, 196, 198, 199, 199, 208, 212, 216, 217, 217, 219, 220, 236, 246, 257, 261, 265, 269], "q = (1/2, 0, 1/2)": [58, 58, 60, 62, 66, 70, 71, 72, 74, 76, 78, 80, 84, 90, 93, 98, 100, 106, 107, 110, 113, 124, 138, 148, 176, 178, 184, 185, 187, 193, 193, 197, 197, 199, 199, 205, 212, 213, 214, 218, 222, 224, 237, 239, 255, 259, 280, 282]}, "dispersion_cm-1": {"(ζ, 0, 0)": {"ζ = 0": [0, 0, 0, 62, 62, 64, 64, 65, 70, 75, 75, 82, 83, 90, 90, 94, 94, 98, 98, 106, 122, 149, 155, 157, 172, 181, 181, 182, 185, 192, 196, 197, 199, 199, 202, 202, 206, 209, 210, 218, 219, 221, 233, 251, 259, 264, 264, 292], "ζ = 3/4*": [45, 50, 61, 65, 65, 66, 70, 71, 71, 75, 79, 82, 85, 87, 92, 92, 96, 101, 102, 107, 112, 139, 145, 150, 172, 180, 182, 184, 187, 195, 196, 196, 199, 200, 202, 204, 205, 212, 216, 216, 217, 218, 225, 253, 259, 261, 269, 276], "ζ = 3/2": [44, 47, 50, 51, 67, 68, 76, 79, 79, 80, 81, 82, 83, 85, 92, 93, 100, 102, 108, 117, 121, 126, 138, 146, 176, 177, 185, 186, 192, 192, 195, 196, 198, 199, 199, 208, 212, 216, 217, 217, 219, 220, 236, 246, 257, 261, 265, 269]}, "(ζ, ζ, 0)": {"ζ = 0": [0, 0, 0, 62, 62, 64, 64, 65, 70, 75, 75, 82, 83, 90, 90, 94, 94, 98, 98, 106, 122, 149, 155, 157, 172, 181, 181, 182, 185, 192, 196, 197, 199, 199, 202, 202, 206, 209, 210, 218, 219, 221, 233, 251, 259, 264, 264, 292], "ζ = 1/3*": [51, 54, 55, 63, 66, 68, 77, 77, 78, 79, 80, 84, 86, 86, 88, 90, 100, 101, 110, 115, 124, 124, 139, 139, 178, 178, 185, 188, 188, 192, 196, 196, 197, 199, 201, 201, 212, 216, 216, 217, 221, 231, 234, 240, 254, 265, 268, 274], "ζ = 1/2": [44, 47, 50, 51, 67, 68, 76, 79, 79, 80, 81, 82, 83, 85, 92, 93, 100, 102, 108, 117, 121, 126, 138, 146, 176, 177, 185, 186, 192, 192, 195, 196, 198, 199, 199, 208, 212, 216, 217, 217, 219, 220, 236, 246, 257, 261, 265, 269]}, "(0, 0, ζ)": {"ζ = 0": [0, 0, 0, 62, 62, 64, 64, 65, 70, 75, 75, 83, 83, 90, 90, 94, 94, 98, 98, 106, 138, 149, 155, 155, 172, 172, 181, 181, 185, 185, 192, 196, 198, 199, 199, 202, 202, 206, 210, 210, 219, 219, 222, 251, 259, 264, 264, 286], "ζ = 3/4*": [28, 28, 46, 62, 62, 66, 70, 70, 72, 72, 78, 82, 84, 92, 92, 93, 93, 96, 96, 104, 126, 147, 153, 153, 171, 171, 182, 182, 185, 185, 191, 197, 200, 200, 202, 203, 203, 206, 213, 213, 219, 219, 222, 253, 260, 263, 263, 284], "ζ = 3/2": [43, 43, 60, 60, 66, 66, 68, 74, 80, 82, 82, 84, 89, 89, 90, 93, 93, 94, 94, 99, 105, 144, 150, 150, 171, 171, 182, 182, 185, 185, 191, 197, 200, 200, 203, 203, 206, 207, 214, 214, 220, 220, 222, 253, 262, 262, 262, 283]}}, "density_of_states": {"bin_width_cm-1": 20, "percent_of_modes": [0, 1, 5, 15, 15, 7, 3, 4, 4, 18, 13, 5, 4, 6, 1]}, "mean_frequency_cm-1": 151, "mean_frequency_by_element_cm-1": {"Rb": 81, "La": 114, "Y": 138, "S": 201}, "debye_temperature_of_the_mean_frequency_K": 290, "widest_gap_cm-1": 14, "branch_groups": [{"branches": 24, "range_cm-1": [0, 157], "kinetic_energy_percent": {"Rb": 49, "La": 31, "S": 11}}, {"branches": 24, "range_cm-1": [171, 292], "kinetic_energy_percent": {"S": 89}}], "zero_point_energy_meV_per_atom": 28.1, "vibrational_free_energy_meV_per_atom": {"50 K": 27, "100 K": 23, "200 K": 1, "298 K": -32, "600 K": -176, "1000 K": -427}, "vibrational_entropy_J_per_K_mol_atoms": {"50 K": 4.7, "100 K": 13.6, "200 K": 27.4, "298 K": 36.6, "600 K": 53.6, "1000 K": 66.2}, "isochoric_heat_capacity_J_per_K_mol_atoms": {"50 K": 8.7, "100 K": 16.9, "200 K": 22.3, "298 K": 23.7, "600 K": 24.6, "1000 K": 24.8}, "isochoric_specific_heat_at_298_K_J_per_g_K": 0.343, "mean_on_site_force_constant_N_per_m": {"Rb": 36, "La": 131, "Y": 116, "S": 81}, "rms_displacement_along_one_axis_at_298_K_Å": {"Rb": 0.128, "La": 0.09, "Y": 0.091, "S": 0.1}, "rms_displacement_along_one_axis_at_0_K_Å": {"Rb": 0.051, "La": 0.037, "Y": 0.041, "S": 0.054}, "rms_displacement_by_axis_at_298_K_Å": {"Rb": {"c": 0.113, "perpendicular to c": 0.134}, "La": {"c": 0.103, "perpendicular to c": 0.083}, "Y": {"c": 0.1, "perpendicular to c": 0.085}, "S": {"c": 0.102, "perpendicular to c": 0.098}}}, "structure": {"cell": {"a": 8.466, "c": 22.824}, "sites": [["Rb", "3a", 0, 0, 0], ["Rb", "9e", 0.5, 0, 0], ["La", "9d", 0.5, 0, 0.5], ["Y", "3b", 0, 0, 0.5], ["S", "6c", 0, 0, 0.2342], ["S", "18h", 0.1611, 0.8389, 0.566]], "relaxed_in": "r²SCAN+rVV10", "starting_structure": "a calculated one from the Alexandria database"}, "ground_state": {"method": "r²SCAN+rVV10", "program": "dft", "energy_above_hull_meV_per_atom": 8, "magnetic_order": "none"}, "notes_on_the_results": {"notes": ["The zone's boundary is listed only where a wave doubles the cell. The softest mode there has 62% of its kinetic energy on La, 25% on S and 13% on Y, and moves the atoms mostly perpendicular to c."]}, "run_times": {"this_property": ["r²SCAN+rVV10 single point (16 atoms, 4×4×4 k-mesh): 36 s on 4 vCPUs (Intel Xeon).", "r²SCAN+rVV10 single point, 54 runs: from 18 s (16 atoms, 4×4×4 k-mesh) to 2.0 min (32 atoms, 32 k-points) on 16 vCPUs (Intel Xeon), summing to 52 min.", "r²SCAN DFPT permittivity and Born charges with their ground state (16 atoms, 50 k-points, further k-points of its own for the field's response): 35 s on 16 vCPUs (Intel Xeon).", "phonopy, phonon spectrum and thermal properties from given force constants (16 atoms): 3 s on 4 vCPUs (AMD EPYC).", "phonopy, phonon density of states from given force constants (16 atoms): 2 s on 4 vCPUs (AMD EPYC).", "phonopy, phonon dispersion from given force constants (16 atoms): 1 s on 4 vCPUs (AMD EPYC).", "Together these used 14 vCPU-hours."]}}